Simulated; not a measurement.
{"formula": "V3OF11", "space_group": "P1", "property": "orbital make-up of the electronic states", "method": {"name": "r²SCAN+U+rVV10 (U = 1 eV on V), with Löwdin's projections of the states", "program": "our DFT code", "known_error": "In our tests on eleven compounds of Cr to Ni, VASP's U, which acts on other orbitals than our DFT code's, gave the d states 1 to 9 points more of the valence edge, in one made the lowest empty state another band's, and moved the d states' centre up by up to 0.4 eV and the anion's p down by up to 0.6 in the five where those were compared, while another choice of orbitals often changes a share by 10 to 60% of itself."}, "notes": ["Our DFT code projects the states on free atoms' orbitals, made orthogonal by Löwdin's method, and our own script averages over energy, so counts and shares are approximate.", "A shell's centre is the mean energy of the middle 80% of its filled states, over all its element's atoms, and its marks are the means around their 10% and 90% points. Its count includes its share of the bonds, so a formally empty shell has one too.", "What a shell has below the lowest energy that is counted, as in the 2s bands of N, O and F, is left out, so its count can be short.", "Energies are from the valence-band top, and states are counted down to −12 eV. A shell may have gaps between its marks, so its centre is a mean and needn't be a level. Weight in a distant band can pull a mark far out, and the centre too.", "The U lowers the filled states of the shell that it acts on and raises the empty ones, so these figures depend on its size.", "The shares of the highest filled and the lowest empty state are means over any states that are degenerate with them. Those within 0.3 eV can differ, since a flatter band nearby can outweigh that state.", "The rest of the states lies in shells that aren't named, such as most elements' outer s, or in no orbital, as between the atoms. Most metals' empty p shells aren't projected on, so their neighbours' counts and shares take in part of that weight.", "The remaining notes are on the crystal's structure and ground state.", "In our tests on five chlorides and bromides, the gap in r²SCAN with a U was up to 1.5 eV too narrow. We have tested no fluoride, whose gap may be several eV too narrow.", "r²SCAN+U+rVV10 can choose the wrong magnetic order, or give one to a crystal that really has none.", "A U can give moments to a compound with one d electron that really has none, as it does the metal SrVO₃, and VO₂, whose ions really pair."], "caution": "The crystal's structure or ground state is in some doubt; see the notes after the results.", "structure": {"cell": {"a": 4.977, "b": 5.356, "c": 13.917, "alpha": 81.57, "beta": 89.7, "gamma": 89.9}, "sites": [["V", "1a", 0, 0, 0], ["V", "1a", 0.0044, 0.6664, 0.6677], ["V", "1a", 0.4887, 0.7451, 0.3386], ["V", "1a", 0.5002, 0.5, -0.0001], ["V", "1a", 0.5047, 0.1664, 0.6675], ["V", "1a", 0.9994, 0.2665, 0.3271], ["O", "1a", 0.1314, 0.3624, 0.2258], ["O", "1a", 0.3343, 0.4882, 0.3735], ["F", "1a", 0.1235, 0.0226, 0.8828], ["F", "1a", 0.1301, 0.6885, 0.551], ["F", "1a", 0.1968, 0.3539, 0.7023], ["F", "1a", 0.1923, 0.6877, 0.0346], ["F", "1a", 0.1764, -0.0183, 0.3735], ["F", "1a", 0.3068, 0.1876, 0.0347], ["F", "1a", 0.3111, 0.854, 0.7024], ["F", "1a", 0.3798, 0.5225, 0.8828], ["F", "1a", 0.3825, 0.1859, 0.5508], ["F", "1a", 0.3551, 0.8513, 0.2251], ["F", "1a", 0.6249, 0.1436, 0.7849], ["F", "1a", 0.6208, 0.4784, 0.1172], ["F", "1a", 0.6189, 0.828, 0.4448], ["F", "1a", 0.6977, 0.4791, 0.6331], ["F", "1a", 0.6933, 0.8127, 0.966], ["F", "1a", 0.6983, 0.1312, 0.2931], ["F", "1a", 0.7914, 0.633, 0.2903], ["F", "1a", 0.8079, 0.313, 0.9655], ["F", "1a", 0.8123, 0.9793, 0.6325], ["F", "1a", 0.8809, 0.6456, 0.785], ["F", "1a", 0.8763, 0.9805, 0.1172], ["F", "1a", 0.8883, 0.3562, 0.4395]], "relaxed_in": "r²SCAN+U+rVV10 (U = 1 eV on V)", "starting_structure": "a calculated one from the Materials Project"}, "values": {"filled_shells": {"V 3d": {"electrons_per_atom": 2.7, "centre_eV": -3.91, "lower_mark_eV": -5.9, "upper_mark_eV": -0.1}, "O 2p": {"electrons_per_atom": 4.4, "centre_eV": -2.59, "lower_mark_eV": -4.8, "upper_mark_eV": -1.2}, "F 2p": {"electrons_per_atom": 5.5, "centre_eV": -3.78, "lower_mark_eV": -5.6, "upper_mark_eV": -2.3}}, "shares_within_0.3_eV_of_the_valence_band_top_percent": {"V 3d": 76, "F 2p": 23, "the rest": 2}, "shares_within_0.3_eV_of_the_conduction_band_bottom_percent": {"V 3d": 79, "F 2p": 19, "O 2p": 1, "the rest": 2}, "shares_of_the_highest_filled_state_percent": {"V 3d": 74, "F 2p": 24, "the rest": 2}, "shares_of_the_lowest_empty_state_percent": {"V 3d": 83, "F 2p": 13, "O 2p": 3, "the rest": 1}}, "ground_state": {"method": "r²SCAN+U+rVV10", "program": "our DFT code", "energy_above_hull_meV_per_atom": 29, "magnetic_order": "ferrimagnetic"}, "notes_on_the_results": {"notes": ["The remaining notes are on the crystal's structure and ground state.", "The crystal's relaxation moved far from the starting structure.", "Started from a learned potential's guess instead, DFT relaxes the crystal into another form, with space group P1 and 12.75 Å³ per atom, which is 15 meV per atom lower.", "Another structure of this formula, one from the Materials Project in space group Pc, lies 27 meV per atom below the crystal.", "Its opposed V moments are equal, as in an antiferromagnet, and it counts as ferrimagnetic only because no symmetry relates their sites.", "The electrons with a U may settle in several states, and this is the lowest that a search found in this cell."]}, "run_times": {"this_property": ["Our DFT code, r²SCAN+U+rVV10 single point with density of states (30 atoms, 75 k-points, 484-point k-mesh for the density of states, spin-polarised): 9.6 min on 16 vCPUs (Intel Xeon)."]}}